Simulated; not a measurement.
{"formula": "Rb2TcI5Br", "space_group": "I4mm", "property": "orbital make-up of the electronic states", "method": {"name": "r²SCAN+rVV10, with Löwdin's projections of the states", "program": "our DFT code", "known_error": "In our tests on 61 crystals, our DFT code and VASP agreed within 0.05 eV on a centre and 1 point on a share nine times in ten, but another choice of orbitals often changes a share by 10 to 60% of itself, and typically moves a centre by 0.1 eV, or by 0.3 for an early metal's d and 0.7 for a metal's p."}, "notes": ["Our DFT code projects the states on free atoms' orbitals, made orthogonal by Löwdin's method, and our own script averages over energy, so counts and shares are approximate.", "A shell's centre is the mean energy of the middle 80% of its filled states, over all its element's atoms, and its marks are the means around their 10% and 90% points. Its count includes its share of the bonds, so a formally empty shell has one too.", "Energies are from the valence-band top, and states are counted down to −12 eV, or −17 for Rb 4p, I 5p and Br 4p. A shell may have gaps between its marks, so its centre is a mean and needn't be a level. Weight in a distant band can pull a mark far out, and the centre too.", "The shares of the highest filled and the lowest empty state are means over any states that are degenerate with them. Those within 0.3 eV can differ, since a flatter band nearby can outweigh that state.", "The rest of the states lies in shells that aren't named, such as most elements' outer s, or in no orbital, as between the atoms. Most metals' empty p shells aren't projected on, so their neighbours' counts and shares take in part of that weight.", "These states are calculated without spin–orbit coupling, which would split Br 4p, I 5p and Rb 4p.", "The remaining notes are on the crystal's structure and ground state.", "Without a U, the gap in r²SCAN+rVV10 of a compound with moments on an open d shell can be several times too narrow.", "With spin–orbit coupling a gap in r²SCAN+rVV10 is usually too narrow, so it needn't be nearer the real one than the gap without.", "r²SCAN+rVV10 can choose the wrong magnetic order, or give one to a crystal that really has none."], "values": {"filled_shells": {"Rb 4p": {"electrons_per_atom": 6.0, "centre_eV": -10.34, "lower_mark_eV": -10.4, "upper_mark_eV": -10.3}, "Tc 4d": {"electrons_per_atom": 5.6, "centre_eV": -2.98, "lower_mark_eV": -3.9, "upper_mark_eV": -0.9}, "I 5p": {"electrons_per_atom": 5.4, "centre_eV": -1.74, "lower_mark_eV": -3.6, "upper_mark_eV": -0.4}, "Br 4p": {"electrons_per_atom": 5.4, "centre_eV": -2.25, "lower_mark_eV": -3.9, "upper_mark_eV": -0.8}}, "shares_within_0.3_eV_of_the_valence_band_top_percent": {"I 5p": 95, "Br 4p": 3, "Tc 4d": 1, "the rest": 1}, "shares_within_0.3_eV_of_the_conduction_band_bottom_percent": {"Tc 4d": 78, "I 5p": 15, "Br 4p": 3, "the rest": 4}, "shares_of_the_highest_filled_state_percent": {"I 5p": 100}, "shares_of_the_lowest_empty_state_percent": {"Tc 4d": 83, "I 5p": 7, "Br 4p": 5, "the rest": 6}}, "structure": {"cell": {"a": 7.937, "c": 10.959}, "sites": [["Rb", "4b", 0, 0.5, 0], ["Tc", "2a", 0, 0, 0.2473], ["I", "2a", 0, 0, 0.495], ["I", "8c", 0.2441, 0.2441, 0.2496], ["Br", "2a", 0, 0, 0.0162]], "relaxed_in": "r²SCAN+rVV10", "starting_structure": "a calculated one from the Alexandria database"}, "ground_state": {"method": "r²SCAN+rVV10", "program": "our DFT code", "energy_above_hull_meV_per_atom": 6, "magnetic_order": "antiferromagnetic"}, "notes_on_the_results": {"notes": ["The highest energy at which Rb 4p holds most of the states is −10.23 eV, and the next band begins 5.60 eV above that."]}, "run_times": {"this_property": ["Our DFT code, r²SCAN+rVV10 single point with density of states (18 atoms, 48 k-points, 245-point k-mesh for the density of states, spin-polarised): 85 s on 16 vCPUs (AMD EPYC)."]}}